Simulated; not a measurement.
{"material": "Pb(001) on TaSi₂(10−11) (C40 structure)", "family": "metal films on silicides and a germanide", "design": {"metal": "Pb(001)", "substrate": "TaSi2(10-11)"}, "interface": "Pb(001) on TaSi₂(10−11) (C40 structure)", "metal_structure": "fcc", "model": "A clean film on a clean face, at 0 K. It is strained to a common cell with at least six of its atoms to a layer, and never to a smaller one or a multiple of that, even where the two lattices match, so it usually meets the face at many different sites. The work of adhesion is the work to part them, or twice the metal's surface energy if that is less. The contact angle follows from it by the Young–Dupré equation.", "method": "r²SCAN+rVV10 with PAW at 450 eV, in the DFT code. The learned potential PET-MAD searched for the face's reconstruction and the film's placing, and DFT relaxed the lowest that it found, with the ceramic's lower half held and the film's outer layers rigid. There is no dipole correction. Each material's crystal and surface energy, and an insulator's band edges, were calculated once beforehand, and aren't among this design's timed runs.", "check_against_measurements": {"summary": "No measurement of wetting was found for these crystals, so the values are unchecked. On insulating oxides and halides, the same method's changes were 0.73 J/m² off, against 0.84 for predicting none.", "properties": {}}, "work_of_adhesion_J_per_m2": 0.93, "work_to_part_J_per_m2": 1.42, "work_to_part_before_sides_relax_J_per_m2": 1.7, "work_to_part_by_PET_MAD_J_per_m2": 1.16, "given_back_as_sides_relax_J_per_m2": {"film": 0.24, "ceramic": 0.04}, "contact_angle_degrees": 0, "metal_surface_energy_J_per_m2": 0.47, "ceramic_surface_energy_mean_of_both_faces_J_per_m2": 2.44, "first_layer_above_highest_ceramic_atom_angstrom": 1.9, "first_layer_to_nearest_ceramic_atom": {"Pb–Si": {"least_angstrom": 2.71, "mean_angstrom": 2.94, "film_atoms": 9, "film_atoms_near_the_least": 6, "near_means_within_angstrom": 0.35}, "Pb–Ta": {"least_angstrom": 2.89, "mean_angstrom": 3.24, "film_atoms": 9, "film_atoms_near_the_least": 6, "near_means_within_angstrom": 0.35}}, "in_the_top_angstrom_of_a_cell_of_the_bare_face": "2 Si and 1 Ta", "area_angstrom2": 110.8, "film_principal_strains": [0.0499, -0.0446], "angle_as_laid_between_film_shortest_in_plane_bond_and_face_shortest_repeat_degrees": 14.0, "k_mesh": [3, 2, 1], "crystals": ["TaSi₂ is indexed in P6422, with a = 4.767 Å, c = 6.556 Å, as DFT relaxed it. It started from the Crystallography Open Database's entry 1532207, which PET-MAD relaxed first."], "structure_relaxed_by_PET_MAD": {"cell_angstrom": [[-6.704, -4.556, 0.0], [10.908, -9.112, 0.0], [0.0, 0.0, 30.553]], "elements": ["Si", "Si", "Si", "Si", "Si", "Si", "Si", "Si", "Si", "Si", "Si", "Si", "Ta", "Ta", "Ta", "Ta", "Ta", "Ta", "Ta", "Ta", "Ta", "Si", "Si", "Si", "Si", "Si", "Si", "Si", "Si", "Si", "Si", "Si", "Si", "Si", "Si", "Si", "Si", "Si", "Si", "Ta", "Ta", "Ta", "Ta", "Ta", "Ta", "Ta", "Ta", "Ta", "Si", "Si", "Si", "Si", "Si", "Si", "Si", "Si", "Si", "Si", "Si", "Si", "Si", "Si", "Si", "Si", "Si", "Si", "Ta", "Ta", "Ta", "Ta", "Ta", "Ta", "Ta", "Ta", "Ta", "Si", "Si", "Si", "Si", "Si", "Si", "Pb", "Pb", "Pb", "Pb", "Pb", "Pb", "Pb", "Pb", "Pb", "Pb", "Pb", "Pb", "Pb", "Pb", "Pb", "Pb", "Pb", "Pb", "Pb", "Pb", "Pb", "Pb", "Pb", "Pb", "Pb", "Pb", "Pb", "Pb", "Pb", "Pb", "Pb", "Pb", "Pb", "Pb", "Pb", "Pb"], "positions_angstrom": [[1.643, -8.178, 5.619], [0.242, -3.622, 5.619], [9.749, -8.178, 5.619], [-0.292, -9.521, 5.5], [-1.694, -4.965, 5.5], [7.813, -9.521, 5.5], [3.077, -3.959, 6.242], [-5.029, -3.959, 6.242], [4.478, -8.515, 6.242], [-1.061, -6.675, 6.922], [-2.463, -2.119, 6.922], [7.044, -6.675, 6.922], [1.32, -5.803, 6.799], [-0.082, -1.247, 6.799], [2.721, -10.358, 6.799], [-3.546, -6.047, 7.307], [5.961, -10.603, 7.307], [4.559, -6.047, 7.307], [0.306, -8.611, 8.021], [-1.096, -4.055, 8.021], [8.411, -8.611, 8.021], [1.387, -3.316, 7.916], [4.19, -12.428, 7.916], [2.788, -7.872, 7.916], [-2.238, -8.169, 8.404], [-3.64, -3.614, 8.404], [5.867, -8.169, 8.404], [-5.385, -5.336, 9.058], [4.122, -9.892, 9.058], [2.72, -5.336, 9.058], [0.293, -6.053, 9.158], [-1.108, -1.497, 9.158], [1.695, -10.609, 9.158], [-2.153, -5.642, 9.733], [7.354, -10.197, 9.733], [5.953, -5.642, 9.733], [1.706, -8.262, 10.234], [0.304, -3.706, 10.234], [9.811, -8.262, 10.234], [2.772, -2.887, 10.262], [5.576, -11.999, 10.262], [4.174, -7.443, 10.262], [-0.767, -7.718, 10.846], [-2.176, -3.164, 10.856], [7.334, -7.722, 10.852], [1.688, -5.716, 11.445], [0.278, -1.153, 11.453], [3.095, -10.262, 11.444], [-3.924, -4.994, 11.462], [5.578, -9.552, 11.486], [4.185, -4.998, 11.436], [-0.815, -5.22, 11.975], [8.7, -9.778, 11.977], [0.613, -9.788, 11.97], [-2.597, -6.972, 12.523], [6.922, -11.51, 12.55], [5.54, -6.953, 12.546], [1.679, -3.14, 12.606], [4.496, -12.238, 12.616], [3.122, -7.721, 12.612], [0.68, -7.295, 13.267], [-0.768, -2.729, 13.3], [2.072, -11.818, 13.307], [-5.005, -5.342, 13.809], [4.557, -9.826, 14.023], [3.135, -5.296, 13.769], [-1.153, -9.071, 13.692], [-2.593, -4.515, 13.754], [6.945, -9.052, 13.723], [0.636, -4.78, 14.316], [10.133, -9.343, 14.306], [2.057, -9.324, 14.337], [3.119, -2.817, 14.835], [5.932, -11.97, 14.851], [4.536, -7.293, 14.853], [-1.165, -6.582, 14.716], [-2.609, -1.953, 14.866], [6.951, -6.493, 14.857], [2.028, -6.794, 15.322], [0.605, -2.357, 15.374], [3.438, -11.456, 15.394], [5.895, -7.73, 17.502], [6.092, -11.06, 17.653], [2.35, -4.588, 17.264], [2.567, -8.592, 17.399], [9.233, -7.46, 17.917], [-1.168, -1.571, 17.445], [-0.98, -5.0, 17.076], [5.607, -4.24, 16.804], [2.452, -0.617, 16.946], [7.26, -5.762, 19.995], [7.688, -9.459, 20.131], [3.925, -2.73, 19.928], [3.897, -6.241, 19.875], [4.193, -9.884, 20.078], [0.512, 0.126, 19.873], [0.591, -3.375, 19.851], [0.534, -6.906, 19.637], [-2.867, -3.828, 19.889], [5.868, -7.853, 22.576], [6.058, -11.397, 22.576], [2.232, -4.816, 22.576], [2.421, -8.36, 22.576], [9.315, -7.347, 22.576], [-1.404, -1.779, 22.576], [-1.215, -5.322, 22.576], [5.678, -4.31, 22.576], [2.042, -1.273, 22.576], [7.497, -5.828, 25.053], [7.686, -9.372, 25.053], [3.86, -2.791, 25.053], [4.05, -6.335, 25.053], [4.24, -9.878, 25.053], [0.224, 0.246, 25.053], [0.414, -3.297, 25.053], [0.603, -6.841, 25.053], [-3.033, -3.804, 25.053]]}, "structure_relaxed_by_DFT": {"cell_angstrom": [[-6.704, -4.556, 0.0], [10.908, -9.112, 0.0], [0.0, 0.0, 30.553]], "elements": ["Si", "Si", "Si", "Si", "Si", "Si", "Si", "Si", "Si", "Si", "Si", "Si", "Ta", "Ta", "Ta", "Ta", "Ta", "Ta", "Ta", "Ta", "Ta", "Si", "Si", "Si", "Si", "Si", "Si", "Si", "Si", "Si", "Si", "Si", "Si", "Si", "Si", "Si", "Si", "Si", "Si", "Ta", "Ta", "Ta", "Ta", "Ta", "Ta", "Ta", "Ta", "Ta", "Si", "Si", "Si", "Si", "Si", "Si", "Si", "Si", "Si", "Si", "Si", "Si", "Si", "Si", "Si", "Si", "Si", "Si", "Ta", "Ta", "Ta", "Ta", "Ta", "Ta", "Ta", "Ta", "Ta", "Si", "Si", "Si", "Si", "Si", "Si", "Pb", "Pb", "Pb", "Pb", "Pb", "Pb", "Pb", "Pb", "Pb", "Pb", "Pb", "Pb", "Pb", "Pb", "Pb", "Pb", "Pb", "Pb", "Pb", "Pb", "Pb", "Pb", "Pb", "Pb", "Pb", "Pb", "Pb", "Pb", "Pb", "Pb", "Pb", "Pb", "Pb", "Pb", "Pb", "Pb"], "positions_angstrom": [[1.643, -8.178, 5.619], [0.242, -3.622, 5.619], [9.749, -8.178, 5.619], [-0.292, -9.521, 5.5], [-1.694, -4.965, 5.5], [7.813, -9.521, 5.5], [3.077, -3.959, 6.242], [-5.029, -3.959, 6.242], [4.478, -8.515, 6.242], [-1.061, -6.675, 6.922], [-2.463, -2.119, 6.922], [7.044, -6.675, 6.922], [1.32, -5.803, 6.799], [-0.082, -1.247, 6.799], [2.721, -10.358, 6.799], [-3.546, -6.047, 7.307], [5.961, -10.603, 7.307], [4.559, -6.047, 7.307], [0.306, -8.611, 8.021], [-1.096, -4.055, 8.021], [8.411, -8.611, 8.021], [1.387, -3.316, 7.916], [4.19, -12.428, 7.916], [2.788, -7.872, 7.916], [-2.238, -8.169, 8.404], [-3.64, -3.614, 8.404], [5.867, -8.169, 8.404], [-5.385, -5.336, 9.058], [4.122, -9.892, 9.058], [2.72, -5.336, 9.058], [0.293, -6.053, 9.158], [-1.108, -1.497, 9.158], [1.695, -10.609, 9.158], [-2.153, -5.642, 9.733], [7.354, -10.197, 9.733], [5.953, -5.642, 9.733], [1.706, -8.262, 10.234], [0.304, -3.706, 10.234], [9.811, -8.262, 10.234], [2.772, -2.887, 10.262], [5.576, -11.999, 10.262], [4.174, -7.443, 10.262], [-0.77, -7.713, 10.856], [-2.168, -3.156, 10.865], [7.336, -7.714, 10.854], [1.695, -5.703, 11.483], [0.287, -1.155, 11.485], [3.098, -10.261, 11.487], [-3.914, -4.984, 11.477], [5.601, -9.541, 11.479], [4.195, -4.991, 11.463], [-0.814, -5.21, 11.98], [8.7, -9.766, 11.979], [0.597, -9.78, 11.957], [-2.579, -6.935, 12.533], [6.942, -11.482, 12.537], [5.536, -6.933, 12.537], [1.708, -3.155, 12.632], [4.509, -12.265, 12.613], [3.116, -7.708, 12.623], [0.666, -7.282, 13.286], [-0.75, -2.724, 13.351], [2.074, -11.838, 13.336], [-4.985, -5.359, 13.823], [4.556, -9.874, 13.862], [3.163, -5.326, 13.82], [-1.139, -9.04, 13.707], [-2.583, -4.483, 13.763], [6.952, -9.029, 13.738], [0.677, -4.768, 14.341], [10.165, -9.33, 14.316], [2.061, -9.312, 14.33], [3.175, -2.842, 14.852], [5.948, -11.99, 14.815], [4.556, -7.373, 14.858], [-1.156, -6.515, 14.777], [-2.616, -1.912, 14.9], [6.936, -6.496, 14.853], [2.01, -6.829, 15.35], [0.656, -2.346, 15.405], [3.46, -11.408, 15.377], [5.931, -7.669, 17.529], [5.946, -10.982, 17.528], [2.392, -4.674, 17.224], [2.775, -8.654, 17.304], [9.139, -7.664, 17.75], [-1.167, -1.728, 17.421], [-0.871, -5.117, 17.268], [5.78, -4.199, 16.86], [2.567, -0.546, 16.864], [7.383, -5.771, 19.985], [7.61, -9.654, 20.03], [3.971, -2.902, 19.859], [3.964, -6.307, 19.892], [4.142, -10.111, 20.036], [0.335, 0.097, 19.89], [0.613, -3.329, 19.887], [0.638, -6.928, 19.775], [-3.044, -3.939, 19.884], [5.913, -7.871, 22.474], [6.102, -11.415, 22.474], [2.276, -4.834, 22.474], [2.466, -8.378, 22.474], [9.359, -7.365, 22.474], [-1.36, -1.797, 22.474], [-1.17, -5.34, 22.474], [5.723, -4.328, 22.474], [2.087, -1.291, 22.474], [7.541, -5.847, 24.951], [7.731, -9.39, 24.951], [3.905, -2.809, 24.951], [4.095, -6.353, 24.951], [4.284, -9.896, 24.951], [0.269, 0.228, 24.951], [0.458, -3.316, 24.951], [0.648, -6.859, 24.951], [-2.988, -3.822, 24.951]]}, "work_of_adhesion_is_capped": "The calculated work to part is larger than the metal's own work of cohesion, so the work of adhesion is the latter. The work to part is the interface's, and a margin of under about 0.1 J/m² doesn't settle which would break first.", "run_times": ["search of a film's placings with PET-MAD (117 atoms): 72 s on 16 vCPUs (AMD EPYC).", "r²SCAN+rVV10 relaxation of a slab, 5 runs (36 to 117 atoms): 63 to 251 s each on 16 vCPUs (AMD EPYC, Intel Xeon)."]}